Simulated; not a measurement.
{"fragment": "Al(C2H5)3", "formula": "AlC6H15", "covered_by": "iPr-amd*, 1 in the cell, or 0.6 a nm²", "abbreviations": {"iPr-amd": "N,N'-diisopropylacetamidinate, C8H17N2"}, "face": "NiAl(110)", "about": "Part of a network of reactions for the thermal atomic layer deposition of NiAl on itself. The slab was cut from the crystal at rev-vdW-DF2's lattice (a = 2.881 Å), and is 6.2 Å thick, with its lowest 50% of atoms held and Al and Ni outermost. In rev-vdW-DF2 it had the lowest surface energy of 8 endings of 5 low-index faces that aren't polar, each in its smallest cell, at chemical potentials midway between those of the film's equilibria with its two neighbouring solids. In rev-vdW-DF2's tests of this slab with Cl, CO and an adatom, a finer k-mesh than the energies' moved an energy of adsorption by up to 0.02 eV (1.2%), a wider cell (where the site was the same) by 0.01 eV (1.1%), and more held layers by 0.04 eV (2.9%), where the percentages are of those energies' mean size.", "method": "Plane-wave PAW DFT in our DFT code. rev-vdW-DF2 made the structures and vibrations, from starts that learned potentials proposed, and r²SCAN+rVV10, optB88-vdW and RPBE are single points on those structures. optB88-vdW is close kin to rev-vdW-DF2, so their agreement shows little. RPBE has no dispersion, so it binds large fragments too weakly, to the slab and to each other. A star marks what is adsorbed. Energies are electronic, with no zero-point energy unless they say so. PET-MAD ran with D3 dispersion. The slab is Al56Ni56, with its lowest 56 atoms held, in a cell of 1.64 nm² by 27.5 Å, with a dipole correction. Its k-mesh is 2×2 shifted for structures and 3×3 for energies, which are extrapolated from a Gaussian smearing of 0.2 eV. Each energy had a search for lower electronic states. rev-vdW-DF2's also tested for a magnet, and the other methods have spin only where it found one. In a bond or a structure the slab's atoms are marked (s) and the layer's (l), and z is from the slab's highest atom under the layer alone. Atoms count as bonded within 1.22 times the sum of their covalent radii plus 0.1 Å, and hollows of different stacking aren't told apart. Wavenumbers are with the slab held still, so by the reduced mass the stretch of a bond to one of its atoms is too low, by up to about half where that atom is much the lighter. The layer is held still too, so the stretch of a heavy atom's bond to one of its light atoms can be several times too low. The layer's copies are spectators, and whatever the equation names is added to them. Every structure has that same count, which stay whole on the slab but are arranged anew, and its energy is taken against the layer alone, as its own search arranged it, which needn't be the lowest way. What is added can squeeze the spectators into the rest of a small cell, which can cost more than on a wide face at this coverage. Only a metal atom that is added, bare or in a complex, may bond to spectators, and not if one of its ligands is their like. Any other bond to one counts as another species, and so as another step. Whether such a layer would form, or last at a process's temperature, isn't tested here.", "the_layer_alone_in_rev-vdW-DF2": {"copies_by_their_bonds": {"N to 1 Al (×2)": 1}}, "known_errors": ["Against 9 binding energies of H, O and small molecules on Ru, Rh and Ir, derived from measurements, the mean absolute error was 0.33 eV (29% of the mean size) in rev-vdW-DF2, 0.49 (43%) in r²SCAN+rVV10, 0.33 (29%) in optB88-vdW and 0.29 (25%) in RPBE. In rev-vdW-DF2, all of them were too strong. RPBE's error is mostly that of NH₃ and two alkanes, which it binds too weakly or not at all. In rev-vdW-DF2, 7 differences between them of over 0.2 eV (0.61 on average) were 25% off, and 100% had the right sign. So rev-vdW-DF2 missed our pass mark (0.2 eV and 25%, with differences under 50% off and 85% right in sign). Trends between faces are barely tested. No measured case had a halogen, a precursor or a large ligand, or was on Mo or a compound.", "In all 26 whole reactions that were checked against tabulated enthalpies (of metal halides, carbonyls and RuO₄), all four methods put the way from the gaseous precursor to the film too far uphill, by a mean 1.6 to 1.9 eV a molecule (47% to 57% of the mean size). Their spread doesn't show this error, and how it's shared among the steps is unknown.", "That check is of clean faces. Among spectators only two values were checked, water's binding among O on Ru and CO's barrier to burning among O on Rh (with 0.44 of a layer, against the measured 0.5), and the mean absolute error was 0.18 eV (20% of the mean size) in rev-vdW-DF2, 0.33 (37%) in r²SCAN+rVV10, 0.18 (21%) in optB88-vdW and 0.27 (30%) in RPBE. These are too few for a pass.", "A lower arrangement may exist. A fragment that is no step's reactant has seldom had such a start.", "Of 161 random states and tops on covered faces, a search twice as long from another seed found one lower by over 0.1 eV for 29 (18%), by 1.12 eV at most, and only a higher one for 25. It found one for 1 of the 2 that had none.", "In 14 random cases with no spin in the narrower cells, VASP's r²SCAN+rVV10 gave the saddles' heights over their two ends within 0.008 eV of this program's on average (1.0% of their mean size), and 0.04 eV at worst."], "search": "The learned potential PET-MAD relaxed 56 starts, and then 32 changes to the lowest. The starts brought the free molecule down onto the layer or into a hole in it, or took its poses from the clean face, so a lower form may lie behind a barrier. Another learned potential relaxed the lowest again. DFT relaxed 5 of the proposed structures.", "reaction": "Al(C2H5)3(g) → Al(C2H5)3*", "its_energy_eV": {"covered": {"rev-vdW-DF2": -1.32, "r²SCAN+rVV10": -1.47, "optB88-vdW": -1.43, "RPBE": 0.23, "range": "1.70 eV, 153% of their mean size (0.15 eV without RPBE)", "signs": "differ, but only by RPBE's"}, "clean": {"rev-vdW-DF2": -1.2, "r²SCAN+rVV10": -1.37, "optB88-vdW": -1.25, "RPBE": 0.16}}, "rise_from_the_clean_face_eV": {"rev-vdW-DF2": -0.12, "r²SCAN+rVV10": -0.09, "optB88-vdW": -0.18, "RPBE": 0.06, "range": "0.24 eV, 213% of their mean size (0.09 eV without RPBE)", "signs": "differ, but only by RPBE's"}, "entrance": "PET-MAD pressed the molecule through the layer onto the slab and lifted it off in several ways, and DFT relaxed only the highest point of the lowest one or two, with the height of its centre held and springs that keep its bonds from stretching far, which can raise it. A point whose layer then moved by over 0.8 Å is passed over, so the easiest way in may be lower. It lay 6.0 Å from the slab, and at -0.13 eV against the free molecule in rev-vdW-DF2. So no clear barrier over the gas was seen, but the potential may hide one further in. The layer moved by up to 0.5 Å in that relaxation, so a point further in may lie higher.", "in_rev-vdW-DF2": {"bonded": "Al to 2 Al and 2 Ni; C to 1 Al", "bonded_on_the_clean_face": "Al to 2 Al and 2 Ni; C to 1 Al", "bonds_to_the_slab_Å": {"Al1–Ni(s)": [2.61, 2.76], "Al1–Al(s)": [2.73, 3.09], "C16–Al(s)": [2.21]}, "own_bonds_Å": {"Al1–C2": 2.02, "C2–C5": 1.54, "Al1–C9": 2.02, "C9–C12": 1.53, "Al1–C16": 2.27, "C16–C19": 1.53}, "bader_charge_e": -0.26, "bader_charges_e": {"Al1": 1.99, "C2": -0.62, "C5": 0.03, "C9": -0.6, "C12": 0.02, "C16": -0.79, "C19": 0.02}, "work_function_eV": {"the_layer_alone": 3.99, "with_it": 4.02}, "wavenumbers_cm-1": "30 61 71 78 104 109 114 129 133 152 158 183 208 211 234 241 273 311 360 499 501 559 579 623 881 887 898 923 931 944 965 977 986 1144 1144 1160 1184 1209 1211 1351 1354 1356 1380 1391 1394 1425 1431 1437 1441 1442 1452 2868 2879 2883 2888 2888 2898 2907 2926 2941 2949 2951 2953 2967 2981 2982", "to_the_nearest_spectators_Å": ["H3–H(l) 2.45"], "structure_Å": "Al1 0.00 0.00 1.94; C2 0.83 1.59 2.88; H3 1.77 1.90 2.41; H4 0.13 2.44 2.73; C5 1.04 1.37 4.39; H6 1.78 0.57 4.59; H7 1.42 2.28 4.89; H8 0.11 1.08 4.90; C9 -1.56 -0.64 3.06; H10 -1.09 -1.00 4.00; H11 -2.07 -1.50 2.61; C12 -2.57 0.46 3.39; H13 -2.10 1.35 3.84; H14 -3.35 0.11 4.08; H15 -3.10 0.83 2.48; C16 1.46 -1.70 2.31; H17 1.48 -0.94 3.13; H18 2.54 -1.80 2.10; C19 0.91 -3.02 2.86; H20 -0.19 -3.02 2.92; H21 1.19 -3.86 2.20; H22 1.30 -3.23 3.87; Al(s) -1.16 1.85 -0.24; Al(s) 1.27 -1.57 0.11; Ni(s) -1.06 -0.62 -0.36; Ni(s) 1.17 0.94 -0.38; H(l) 4.03 0.98 2.65"}, "notes": ["Some of the clean face's values are from a cell of another width."], "run_times": ["a search for a fragment's layers with the learned potential PET-MAD (274 atoms): 4,321 s on 16 vCPUs (AMD EPYC).", "anneals by molecular dynamics, and relaxations with a learned potential, and not DFT (139 atoms): 133 s on one shared H100.", "relaxations with a learned potential, and not DFT, 2 runs (139 to 161 atoms): 2 to 3 s each on one shared H100.", "rev-vdW-DF2 relaxation of a slab in our DFT code, 10 runs (139 to 161 atoms): 253 to 735 s each on 16 vCPUs (AMD EPYC, Intel Xeon).", "rev-vdW-DF2 single point on a slab in our DFT code, with a search for lower electronic states, 5 runs (139 to 161 atoms): 57 to 806 s each on 16 vCPUs (AMD EPYC).", "a search for a fragment's poses with the learned potential PET-MAD (134 atoms): 1,502 s on 16 vCPUs (AMD EPYC).", "a search for a fragment's poses among spectators with the learned potential PET-MAD (161 atoms): 3,186 s on 16 vCPUs (Intel Xeon).", "r²SCAN+rVV10 single point on a slab in our DFT code, with a search for lower electronic states, 4 runs (139 to 161 atoms): 253 to 620 s each on 16 vCPUs (AMD EPYC, Intel Xeon).", "optB88-vdW single point on a slab in our DFT code, with a search for lower electronic states, 4 runs (139 to 161 atoms): 124 to 444 s each on 16 vCPUs (AMD EPYC, Intel Xeon).", "RPBE single point on a slab in our DFT code, with a search for lower electronic states, 4 runs (139 to 161 atoms): 61 to 240 s each on 16 vCPUs (AMD EPYC, Intel Xeon).", "rev-vdW-DF2 force constants of an adsorbate by finite differences in our DFT code, 4 runs (161 atoms): 861 to 2,430 s each on 16 vCPUs (AMD EPYC, Intel Xeon).", "rev-vdW-DF2 relaxation with a molecule's height held in our DFT code, with the learned potential PET-MAD choosing the steps, 2 runs (161 atoms): 154 to 602 s each on 16 vCPUs (AMD EPYC, Intel Xeon).", "a run of our DFT code that needed more memory (139 atoms): 1,883 s on 16 vCPUs (Intel Xeon).", "rev-vdW-DF2 single point on a slab in our DFT code, with a search for lower electronic states (139 atoms): 1,587 s on 32 vCPUs (Intel Xeon)."]}